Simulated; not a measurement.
{"formula": "CrRhAs", "space_group": "P-62m", "property": "surface energy and work function", "of": {"face": "(1 1 -2 1)", "terminations": ["2 As, with 2 Cr at 0.21 Å beneath it as cut", "RhAs, with Cr at 0.42 Å beneath it as cut"]}, "method": {"name": "r²SCAN on a slab", "program": "dft", "known_error": "In our r²SCAN tests on four faces of Fe and Ni, work functions were 0.25 to 1.0 eV too low, and Fe's mean surface energy matched measurement; other magnets' are untested."}, "notes": ["The slab was started in the crystal's magnetic order, and no other was tried at the face.", "The surface stress is rough: in our test on one face of a metal, it went from 0.8 to 1.9 N/m with the mesh and the thickness.", "The moments are sizes, for each element's outermost atoms, however deep those lie. Each is within a sphere whose radius is about 0.4 of its atom's shortest bond, so a change in that bond at the face changes the value by that alone.", "The cut breaks 16.3 Cr–Rh (2.84 to 2.99 Å), 12.7 Cr–As (2.64 to 2.74 Å), 9.1 Rh–As (2.43 to 2.50 Å) and 3.6 Rh–Rh (2.86 Å) bonds per nm², for the two new faces together.", "The slab's two sides differ, so its energy and stress are their means, and any pair of numbers is in the order of the terminations.", "The slab is bare and stoichiometric. A learned potential (PET-OMat) chose its cut and starting positions, from which r²SCAN relaxed it, with its middle held. A reconstruction may have been missed, and no other thickness was tried.", "The remaining notes are on the crystal's structure and ground state.", "r²SCAN can give a metal moments that are too large, or that the real one lacks, and can choose the wrong order.", "r²SCAN's large moments on Cr made several metals' volumes over 5% too large in our tests."], "caution": "The crystal's structure or ground state is in some doubt; see the notes after the results.", "structure": {"cell": {"a": 6.438, "c": 3.747}, "sites": [["Cr", "3f", 0.4086, 0, 0], ["Rh", "3g", 0.7448, 0, 0.5], ["As", "1a", 0, 0, 0], ["As", "2d", "1/3", "2/3", 0.5]], "relaxed_in": "r²SCAN", "starting_structure": "a measured one from the Crystallography Open Database", "slab": {"atoms": 90, "thickness_A": 12.2, "surface_cell": {"a": 9.88, "b": 11.15, "gamma": 89.8}}}, "values": {"mean_surface_energy_J_per_m2": 1.3, "work_function_eV": [4.57, 4.6], "mean_tensile_surface_stress_averaged_over_directions_N_per_m": 1.9, "outer_atoms_move_out_from_slab_middle_A": [{"As": -0.02}, {"Rh": -0.41, "As": 0.19}], "moment_within_spheres_of_topmost_atoms_μB": [{"Cr": 3.5}, {"Cr": 3.6}], "their_moment_within_spheres_in_the_crystal_μB": [{"Cr": 3.41}, {"Cr": 3.42}]}, "ground_state": {"method": "r²SCAN", "program": "dft", "energy_above_hull_meV_per_atom": 0, "magnetic_order": "antiferromagnetic"}, "notes_on_the_results": {"notes": ["The remaining notes are on the crystal's structure and ground state.", "Learned potentials relaxed some other structures of this formula and put them higher, and DFT didn't calculate them, so one may still be lower.", "A non-collinear magnetic order, of which none was calculated, is likely to be lower.", "In its magnetic order, a distortion strains the crystal by up to 0.3% and shifts atoms by up to 0.04 Å, which is averaged out in the structure that is given."]}, "run_times": {"this_property": ["The learned potential PET-OMat, first guess at the structure, which DFT may not use (18 atoms): 9 s on 4 vCPUs (AMD EPYC).", "The learned potential PET-OMat, screening and relaxations of candidate slabs, 3 runs (at most 96 atoms): from 45 s (1 face) to 5.2 min (9 faces) on 16 vCPUs (AMD EPYC), summing to 7.0 min.", "r²SCAN relaxation in a fixed cell, 4 runs (spin-polarised, cell with vacuum): from 62 s (18 atoms, 60 k-points, 5 steps) to 7.7 min (90 atoms, 16 k-points, 6 steps) on 16 vCPUs (AMD EPYC), summing to 14 min.", "r²SCAN single point, 7 runs (spin-polarised): from 56 s (18 atoms, 135 k-points, cell with vacuum) to 10 min (90 atoms, 30 k-points, cell with vacuum) on 16 vCPUs (AMD EPYC), summing to 22 min.", "Together these used 11 vCPU-hours.", "These runs were for 4 cuts of its faces together."]}}